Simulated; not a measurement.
{"formula": "Ti4TaMo", "space_group": "C2/m", "property": "magnetic moments under pressure", "method": {"name": "r²SCAN, from cells of slightly less and more volume with the shape and atoms relaxed, at 0 K", "program": "dft", "known_error": "In our tests of r²SCAN on three strongly magnetic metals, the net moment's fall with pressure was within 12% of the measured one in two of them, but three times too small in YFe₂, and in 29 crystals whose d ln m/d ln V was 1 or more, another meta-GGA found no magnetic order in half, and typically differed by a factor of two in the rest."}, "notes": ["The values leave out spin–orbit coupling."], "caution": "The crystal's structure or ground state is in some doubt; see the notes after the results.", "structure": {"cell": {"a": 9.658, "b": 4.556, "c": 5.59, "beta": 124.65}, "sites": [["Ti", "4i", 0.3065, 0, 0.6599], ["Ti", "4i", 0.3465, 0, 0.188], ["Ta", "2a", 0, 0, 0], ["Mo", "2c", 0, 0, 0.5]], "relaxed_in": "r²SCAN", "starting_structure": "a calculated one from the Alexandria database"}, "values": {"log_moment_slope_with_log_volume": 19.3, "hydrostatic_bulk_modulus_GPa": 141}, "ground_state": {"method": "r²SCAN", "program": "dft", "energy_above_hull_meV_per_atom": 46, "magnetic_order": "antiferromagnetic", "kind_of_order_is_decided_in_this_method": false}, "notes_on_the_results": {"notes": ["With 2% less and more volume (steps of 0.02 in ln V), and the shape and atoms relaxed, in the same magnetic order, the pressure changes by +2.93 and −2.71 GPa, which is a bulk modulus of 141 GPa. Each 1% of volume changes a by 0.29%, b by 0.39% and c by 0.27%, and the angles too.", "The integral of the spin density's size, which is 0.21 μB per atom, changes by −41.84% when squeezed and by +35.54% when stretched, so d ln m/d ln V is 19.34.", "The remaining notes are on the crystal's structure and ground state.", "The magnetic order is undecided, since the lowest states are too close to rank with confidence. Only some starts reach its moments, and DFT often gives such a metal moments that the real one lacks, so this one's may not be real."]}, "run_times": {"this_property": ["r²SCAN relaxation in a fixed cell, 7 runs (12 atoms, 512 k-points, spin-polarised): from 38 s (1 step) to 1.8 min (4 steps) on 16 vCPUs, summing to 9.9 min."]}}